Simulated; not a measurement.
{"material": "amorphous Zr₀.₉Si₀.₁O₂ on Ga₂AsP", "family": "amorphous insulators on silicon, germanium and other cubic channels", "design": {"channel": "Ga2AsP", "host": "Zr", "guest": "Si", "share": 0.1, "nitrogen": 0}, "what": "one periodic stack of amorphous Zr₀.₉Si₀.₁O₂ and Ga₂AsP(001), with two interfaces", "formula": "Ga48Zr36As20O92P20Si4", "method": "A stack is periodic, with two abrupt interfaces on Ga₂AsP(001), and has no native oxide, interlayer, hydrogen or fixed charge. Both of the channel's faces end in Ga. The insulator has just enough extra anions to take the electrons of the faces' cut bonds. The channel is an unstrained, ordered cell of eight atoms, and not a random alloy. The insulator was melted and quenched between the faces by the learned potential PET-MAD, with every mass set to 25 u, under restraints that keep the channel whole, its back bonds free of anions, the anions apart and the film unpolarised. Then r²SCAN relaxed it for up to about eight steps at one k-point, with the channel's inner planes held, and lined up the two sides by the potentials at their atoms. The insulator's edges are medians over 6 cells of the glass alone, which PET-MAD quenched and r²SCAN relaxed. They are from PBE0 with 1/ε∞ of exact exchange, in one snapshot of PET-MAD's zero-point and 300 K vibrations. The channel's edges are HSE06's at r²SCAN's lattice, with the valence edge raised as spin–orbit coupling raises r²SCAN's. The code is our DFT code, but for the channel's lattice and spin–orbit shift and the glass's ε∞, which are VASP's.", "check_against_measurements": {"summary": "This method failed its check, against internal photoemission from one group on 12 channels and photoemission from seven groups on silicon. Between channels, a change in the insulator's conduction edge over the channel's valence edge was 0.68 eV off (root mean square), where 0.5 was allowed and predicting no change gives 0.70. A change of insulator was 0.69 eV off for electrons, against 0.64, and 0.87 for holes, against 0.92. Without silica, both were about twice as far off as predicting no change. Against internal photoemission, the conduction edges of insulators other than silica lay 0.5 eV too low on silicon, on average, and 0.5 eV too high on germanium. Barriers for holes were 0.7 eV too high on average, and Al₂O₃'s and HfO₂'s on silicon 0.9 to 2.3 eV too high. Nine of the alloy channels weren't compared, SiGe among them. The channel's gap, which the barrier for electrons subtracts, is unchecked, as are the density, the permittivity and the bonds.", "properties": {}}, "caveats": ["The potential feels no long-range field, and it sets where the ions near the interface end up, and so the interface's dipole. Melting eight pairs again in r²SCAN moved their mean barriers by up to 0.7 eV, and the standard errors leave that out.", "A stack has a gap if r²SCAN gives it over 0.3 eV at its one k-point. The others are averaged in, and the mean is unsound if they are the majority.", "By our own rule, a cell is partly crystallised if its cations' strongest Bragg peak is over half a perfect crystal's. Glassy ones have 0.15 to 0.4 of it, and some lie between.", "The hybrid's gaps of these glasses can miss those of real films by about 2 eV either way. Silica's is 9.9 eV against a measured 8.9 (Afanas'ev and Stesmans, 2000)."], "this_stack": {"electron_barrier_ev": 1.642, "hole_barrier_ev": 2.241, "r2scan_gap_at_one_k_point_ev": 2.045}, "mean_of_all_stacks": {"electron_barrier_ev": 1.263, "hole_barrier_ev": 2.621, "percent_with_a_gap": 100.0}, "partly_crystallised": false, "strongest_bragg_peak_of_the_cations": 0.234, "mean_atom_of_the_channel_faces": {"bonds_to_insulator_anions": 2.0, "bonds_to_insulator_cations": 0.0, "bonds_along_the_face": 0.0, "share_with_under_four_bonds": 0.0}, "largest_force_left_ev_angstrom": 0.107, "quench_ps": 13.8, "structure_from_learned_potential": {"lattice_angstrom": [[11.115, 0.0, 0.0], [0.0, 11.115, 0.0], [0.0, 0.0, 30.142]], "sites_fractional": [["Ga", 0.0011, 0.997, 0.455], ["Ga", 0.2204, 0.2315, 0.4638], ["Ga", 0.0345, 0.5514, 0.4665], ["Ga", 0.2488, 0.764, 0.4497], ["Ga", 0.472, 0.9722, 0.4556], ["Ga", 0.7499, 0.265, 0.4705], ["Ga", 0.524, 0.5335, 0.4646], ["Ga", 0.751, 0.7588, 0.4658], ["P", 0.1226, 0.386, 0.4227], ["As", 0.373, 0.1335, 0.4168], ["P", 0.123, 0.8827, 0.4076], ["As", 0.3787, 0.6225, 0.4142], ["P", 0.6297, 0.3852, 0.4206], ["As", 0.8628, 0.1303, 0.4185], ["P", 0.629, 0.878, 0.4167], ["As", 0.8824, 0.6378, 0.4182], ["Ga", 0.0005, 0.2524, 0.3724], ["Ga", 0.2506, 0.0092, 0.3671], ["Ga", 0.0053, 0.7512, 0.3667], ["Ga", 0.2455, 0.4962, 0.3702], ["Ga", 0.5099, 0.2565, 0.3717], ["Ga", 0.7457, 0.0045, 0.3693], ["Ga", 0.5089, 0.7503, 0.3689], ["Ga", 0.7485, 0.5048, 0.3716], ["P", 0.125, 0.125, 0.3227], ["As", 0.375, 0.375, 0.3227], ["P", 0.125, 0.625, 0.3227], ["As", 0.375, 0.875, 0.3227], ["P", 0.625, 0.125, 0.3227], ["As", 0.875, 0.375, 0.3227], ["P", 0.625, 0.625, 0.3227], ["As", 0.875, 0.875, 0.3227], ["Ga", 0.0044, 0.0, 0.2766], ["Ga", 0.2456, 0.25, 0.2766], ["Ga", 0.0044, 0.5, 0.2766], ["Ga", 0.2456, 0.75, 0.2766], ["Ga", 0.5044, 0.0, 0.2766], ["Ga", 0.7456, 0.25, 0.2766], ["Ga", 0.5044, 0.5, 0.2766], ["Ga", 0.7456, 0.75, 0.2766], ["P", 0.125, 0.375, 0.2305], ["As", 0.375, 0.125, 0.2305], ["P", 0.125, 0.875, 0.2305], ["As", 0.375, 0.625, 0.2305], ["P", 0.625, 0.375, 0.2305], ["As", 0.875, 0.125, 0.2305], ["P", 0.625, 0.875, 0.2305], ["As", 0.875, 0.625, 0.2305], ["Ga", 0.0044, 0.25, 0.1844], ["Ga", 0.2456, 0.0, 0.1844], ["Ga", 0.0044, 0.75, 0.1844], ["Ga", 0.2456, 0.5, 0.1844], ["Ga", 0.5044, 0.25, 0.1844], ["Ga", 0.7456, 0.0, 0.1844], ["Ga", 0.5044, 0.75, 0.1844], ["Ga", 0.7456, 0.5, 0.1844], ["P", 0.125, 0.125, 0.1383], ["As", 0.375, 0.375, 0.1383], ["P", 0.125, 0.625, 0.1383], ["As", 0.375, 0.875, 0.1383], ["P", 0.625, 0.125, 0.1383], ["As", 0.875, 0.375, 0.1383], ["P", 0.625, 0.625, 0.1383], ["As", 0.875, 0.875, 0.1383], ["Ga", 0.0025, 0.002, 0.0896], ["Ga", 0.2463, 0.2503, 0.0918], ["Ga", 0.0127, 0.4943, 0.0915], ["Ga", 0.2485, 0.7434, 0.0899], ["Ga", 0.5087, 0.9968, 0.0968], ["Ga", 0.7552, 0.2443, 0.0913], ["Ga", 0.5047, 0.4992, 0.0882], ["Ga", 0.7454, 0.7484, 0.0929], ["P", 0.1405, 0.3776, 0.0408], ["As", 0.3824, 0.1206, 0.0531], ["P", 0.1245, 0.8714, 0.0438], ["As", 0.3713, 0.6198, 0.037], ["P", 0.6348, 0.3645, 0.0443], ["As", 0.8901, 0.1361, 0.0381], ["P", 0.6232, 0.8784, 0.0502], ["As", 0.8805, 0.6217, 0.0491], ["Ga", 0.0179, 0.2844, 0.9873], ["Ga", 0.2667, 0.9925, 0.0068], ["Ga", 0.0237, 0.7246, 0.0007], ["Ga", 0.2343, 0.5072, 0.9824], ["Ga", 0.518, 0.2233, 0.0036], ["Ga", 0.7319, 0.0147, 0.0054], ["Ga", 0.4752, 0.7887, 0.0028], ["Ga", 0.7842, 0.4668, 0.0044], ["O", 0.3906, 0.9082, 0.6161], ["O", 0.7279, 0.1645, 0.6534], ["O", 0.6401, 0.6671, 0.6223], ["Zr", 0.2554, 0.3156, 0.5834], ["O", 0.3157, 0.6708, 0.8589], ["Zr", 0.9296, 0.5678, 0.9256], ["O", 0.3374, 0.9586, 0.7369], ["O", 0.132, 0.8545, 0.9099], ["O", 0.39, 0.3575, 0.7267], ["O", 0.7869, 0.6205, 0.876], ["Zr", 0.0704, 0.4697, 0.6541], ["O", 0.3618, 0.8592, 0.4782], ["O", 0.2147, 0.1453, 0.6913], ["O", 0.1265, 0.6195, 0.6103], ["O", 0.2414, 0.4055, 0.6446], ["O", 0.4075, 0.5746, 0.6105], ["O", 0.8392, 0.0977, 0.7929], ["Zr", 0.4106, 0.443, 0.6672], ["O", 0.4191, 0.308, 0.6158], ["Zr", 0.9084, 0.4243, 0.5617], ["Zr", 0.0641, 0.1392, 0.6495], ["O", 0.301, 0.7009, 0.5491], ["Zr", 0.2983, 0.9536, 0.9096], ["Zr", 0.8977, 0.6719, 0.7351], ["O", 0.0046, 0.6202, 0.6835], ["O", 0.5457, 0.4961, 0.8902], ["O", 0.9788, 0.8295, 0.708], ["O", 0.5369, 0.827, 0.6952], ["Si", 0.7835, 0.0388, 0.6703], ["Zr", 0.2555, 0.029, 0.7934], ["O", 0.9803, 0.9453, 0.5128], ["O", 0.1444, 0.722, 0.7892], ["O", 0.9777, 0.079, 0.5869], ["O", 0.4773, 0.6018, 0.6912], ["O", 0.9468, 0.7993, 0.8548], ["Zr", 0.5775, 0.6917, 0.7396], ["O", 0.2813, 0.4539, 0.9259], ["O", 0.9714, 0.0629, 0.904], ["O", 0.9223, 0.0699, 0.6886], ["O", 0.1246, 0.9609, 0.6527], ["O", 0.5495, 0.1683, 0.755], ["Zr", 0.8636, 0.9318, 0.5682], ["O", 0.1369, 0.6791, 0.483], ["O", 0.3595, 0.8823, 0.974], ["O", 0.736, 0.896, 0.8747], ["O", 0.0951, 0.5976, 0.9686], ["O", 0.5164, 0.7712, 0.5682], ["Zr", 0.3008, 0.9788, 0.6728], ["Zr", 0.4587, 0.2896, 0.7902], ["O", 0.5625, 0.1344, 0.5813], ["O", 0.9139, 0.4057, 0.9676], ["Zr", 0.2562, 0.6005, 0.7693], ["O", 0.8535, 0.326, 0.5122], ["O", 0.7083, 0.6146, 0.7848], ["Zr", 0.1326, 0.7417, 0.8566], ["O", 0.0866, 0.0061, 0.7732], ["O", 0.2002, 0.1428, 0.601], ["O", 0.2737, 0.4673, 0.5458], ["Zr", 0.1198, 0.0675, 0.544], ["O", 0.9254, 0.7425, 0.949], ["O", 0.0685, 0.3132, 0.774], ["Zr", 0.0873, 0.7781, 0.6567], ["Zr", 0.6589, 0.4872, 0.8308], ["O", 0.5037, 1.0, 0.5164], ["Zr", 0.9212, 0.9792, 0.7514], ["O", 0.7483, 0.5488, 0.9533], ["O", 0.4142, 0.6989, 0.7724], ["O", 0.414, 0.2972, 0.9675], ["O", 0.7377, 0.0256, 0.5369], ["O", 0.1018, 0.2559, 0.9333], ["O", 0.9913, 0.5585, 0.5282], ["Zr", 0.3646, 0.491, 0.8667], ["O", 0.6046, 0.839, 0.7824], ["O", 0.4715, 0.074, 0.6766], ["O", 0.2461, 0.2196, 0.5241], ["Zr", 0.3823, 0.8787, 0.5492], ["Zr", 0.1975, 0.3017, 0.73], ["Si", 0.6115, 0.0939, 0.5339], ["Zr", 0.7964, 0.2183, 0.8365], ["O", 0.2197, 0.478, 0.8161], ["O", 0.9987, 0.8057, 0.5924], ["O", 0.5862, 0.7028, 0.8524], ["O", 0.6488, 0.6336, 0.4811], ["O", 0.6181, 0.1963, 0.4963], ["O", 0.4491, 0.9935, 0.8058], ["O", 0.695, 0.1404, 0.8817], ["Zr", 0.608, 0.0143, 0.9125], ["O", 0.7434, 0.6214, 0.7014], ["O", 0.4799, 0.4752, 0.8048], ["O", 0.2681, 0.7798, 0.6704], ["O", 0.5968, 0.3904, 0.6592], ["O", 0.1929, 0.1169, 0.8711], ["O", 0.7394, 0.5067, 0.5724], ["Zr", 0.7603, 0.7669, 0.8296], ["O", 0.2928, 0.2022, 0.7806], ["O", 0.7239, 0.989, 0.716], ["O", 0.7682, 0.9517, 0.9513], ["O", 0.3771, 0.3077, 0.8589], ["Zr", 0.5554, 0.1986, 0.6413], ["O", 0.1085, 0.1109, 0.4758], ["Zr", 0.6503, 0.6559, 0.5517], ["O", 0.9859, 0.2554, 0.8574], ["Zr", 0.6295, 0.6408, 0.9159], ["O", 0.2001, 0.9073, 0.5491], ["O", 0.0504, 0.3033, 0.6825], ["O", 0.0427, 0.567, 0.874], ["Zr", 0.5367, 0.9967, 0.7426], ["O", 0.1944, 0.497, 0.7186], ["O", 0.6373, 0.3089, 0.8169], ["Zr", 0.1078, 0.7054, 0.5534], ["Zr", 0.467, 0.7437, 0.6408], ["O", 0.4888, 0.5489, 0.5278], ["O", 0.2334, 0.0763, 0.9559], ["O", 0.0648, 0.3575, 0.5894], ["Zr", 0.0192, 0.4296, 0.8189], ["O", 0.9642, 0.5513, 0.7758], ["O", 0.4306, 0.0992, 0.9084], ["O", 0.4711, 0.888, 0.891], ["O", 0.2659, 0.892, 0.8414], ["Si", 0.0633, 0.1685, 0.8904], ["Zr", 0.72, 0.5181, 0.6459], ["Zr", 0.9087, 0.8977, 0.9097], ["O", 0.7916, 0.9444, 0.6293], ["O", 0.777, 0.7782, 0.5286], ["Si", 0.3674, 0.5702, 0.5583], ["O", 0.5756, 0.7567, 0.9576], ["Zr", 0.3158, 0.2374, 0.9194], ["Zr", 0.4484, 0.8173, 0.8291], ["O", 0.8325, 0.4074, 0.8347], ["O", 0.8493, 0.8185, 0.7743], ["O", 0.8873, 0.4543, 0.6324], ["O", 0.6068, 0.1015, 0.9764]]}, "structure_after_r2scan": {"lattice_angstrom": [[11.115, 0.0, 0.0], [0.0, 11.115, 0.0], [0.0, 0.0, 30.142]], "sites_fractional": [["Ga", 0.9981, 0.9949, 0.4547], ["Ga", 0.2197, 0.225, 0.4645], ["Ga", 0.0331, 0.5449, 0.4658], ["Ga", 0.2458, 0.7607, 0.4487], ["Ga", 0.4708, 0.9708, 0.4546], ["Ga", 0.7478, 0.2609, 0.4684], ["Ga", 0.523, 0.5278, 0.4637], ["Ga", 0.7486, 0.7551, 0.4652], ["P", 0.123, 0.3814, 0.4225], ["As", 0.3716, 0.1316, 0.4164], ["P", 0.121, 0.8818, 0.4072], ["As", 0.3769, 0.6192, 0.4141], ["P", 0.6293, 0.3836, 0.4193], ["As", 0.8614, 0.1278, 0.4175], ["P", 0.6274, 0.8756, 0.4161], ["As", 0.8814, 0.6347, 0.418], ["Ga", 0.0011, 0.2507, 0.3724], ["Ga", 0.2492, 0.0078, 0.367], ["Ga", 0.0036, 0.7492, 0.3667], ["Ga", 0.2436, 0.4943, 0.37], ["Ga", 0.5091, 0.2554, 0.3713], ["Ga", 0.7437, 0.0022, 0.3688], ["Ga", 0.507, 0.7479, 0.369], ["Ga", 0.7482, 0.5048, 0.371], ["P", 0.125, 0.125, 0.3227], ["As", 0.375, 0.375, 0.3227], ["P", 0.125, 0.625, 0.3227], ["As", 0.375, 0.875, 0.3227], ["P", 0.625, 0.125, 0.3227], ["As", 0.875, 0.375, 0.3227], ["P", 0.625, 0.625, 0.3227], ["As", 0.875, 0.875, 0.3227], ["Ga", 0.0044, 0.0, 0.2766], ["Ga", 0.2456, 0.25, 0.2766], ["Ga", 0.0044, 0.5, 0.2766], ["Ga", 0.2456, 0.75, 0.2766], ["Ga", 0.5044, 0.0, 0.2766], ["Ga", 0.7456, 0.25, 0.2766], ["Ga", 0.5044, 0.5, 0.2766], ["Ga", 0.7456, 0.75, 0.2766], ["P", 0.125, 0.375, 0.2305], ["As", 0.375, 0.125, 0.2305], ["P", 0.125, 0.875, 0.2305], ["As", 0.375, 0.625, 0.2305], ["P", 0.625, 0.375, 0.2305], ["As", 0.875, 0.125, 0.2305], ["P", 0.625, 0.875, 0.2305], ["As", 0.875, 0.625, 0.2305], ["Ga", 0.0044, 0.25, 0.1844], ["Ga", 0.2456, 0.0, 0.1844], ["Ga", 0.0044, 0.75, 0.1844], ["Ga", 0.2456, 0.5, 0.1844], ["Ga", 0.5044, 0.25, 0.1844], ["Ga", 0.7456, 0.0, 0.1844], ["Ga", 0.5044, 0.75, 0.1844], ["Ga", 0.7456, 0.5, 0.1844], ["P", 0.125, 0.125, 0.1383], ["As", 0.375, 0.375, 0.1383], ["P", 0.125, 0.625, 0.1383], ["As", 0.375, 0.875, 0.1383], ["P", 0.625, 0.125, 0.1383], ["As", 0.875, 0.375, 0.1383], ["P", 0.625, 0.625, 0.1383], ["As", 0.875, 0.875, 0.1383], ["Ga", 0.0015, 0.0024, 0.0894], ["Ga", 0.2445, 0.2514, 0.0917], ["Ga", 0.0107, 0.4964, 0.0911], ["Ga", 0.2466, 0.7432, 0.09], ["Ga", 0.5072, 0.998, 0.0965], ["Ga", 0.7527, 0.2451, 0.0908], ["Ga", 0.5028, 0.5002, 0.0882], ["Ga", 0.7441, 0.7488, 0.0928], ["P", 0.1355, 0.3762, 0.0407], ["As", 0.3793, 0.1209, 0.053], ["P", 0.1223, 0.8704, 0.044], ["As", 0.3651, 0.6172, 0.0375], ["P", 0.63, 0.365, 0.044], ["As", 0.8847, 0.1334, 0.0373], ["P", 0.6189, 0.8758, 0.0499], ["As", 0.8771, 0.6229, 0.0486], ["Ga", 0.0097, 0.2817, 0.9878], ["Ga", 0.2657, 0.9899, 0.0068], ["Ga", 0.0201, 0.7253, 0.9998], ["Ga", 0.2265, 0.5031, 0.982], ["Ga", 0.5121, 0.2237, 0.0027], ["Ga", 0.7231, 0.0136, 0.0048], ["Ga", 0.4703, 0.7848, 0.0031], ["Ga", 0.7799, 0.4677, 0.0042], ["O", 0.392, 0.9047, 0.6127], ["O", 0.7275, 0.164, 0.6533], ["O", 0.6365, 0.6576, 0.6207], ["Zr", 0.253, 0.3047, 0.5828], ["O", 0.309, 0.6591, 0.8515], ["Zr", 0.9247, 0.5666, 0.9256], ["O", 0.3325, 0.9507, 0.7309], ["O", 0.1448, 0.8336, 0.9101], ["O", 0.3856, 0.3443, 0.7254], ["O", 0.7808, 0.6181, 0.8754], ["Zr", 0.068, 0.4641, 0.6527], ["O", 0.3584, 0.8583, 0.4763], ["O", 0.2075, 0.1403, 0.6906], ["O", 0.1202, 0.613, 0.6078], ["O", 0.2379, 0.4041, 0.642], ["O", 0.4049, 0.5657, 0.6087], ["O", 0.832, 0.084, 0.7928], ["Zr", 0.4048, 0.4351, 0.6668], ["O", 0.4129, 0.2969, 0.6164], ["Zr", 0.9081, 0.4155, 0.5603], ["Zr", 0.0584, 0.1354, 0.648], ["O", 0.2992, 0.6897, 0.5463], ["Zr", 0.2906, 0.9471, 0.9083], ["Zr", 0.8966, 0.664, 0.7334], ["O", 0.0106, 0.6137, 0.684], ["O", 0.5382, 0.4866, 0.8887], ["O", 0.97, 0.8227, 0.7051], ["O", 0.5355, 0.8178, 0.6922], ["Si", 0.78, 0.0352, 0.6684], ["Zr", 0.2506, 0.014, 0.7875], ["O", 0.9809, 0.9368, 0.5119], ["O", 0.1393, 0.7117, 0.7863], ["O", 0.9764, 0.0725, 0.5855], ["O", 0.4721, 0.5941, 0.6895], ["O", 0.9409, 0.7977, 0.8545], ["Zr", 0.5737, 0.6837, 0.737], ["O", 0.272, 0.451, 0.9252], ["O", 0.967, 0.0517, 0.9088], ["O", 0.9185, 0.0643, 0.6871], ["O", 0.1174, 0.9557, 0.6522], ["O", 0.5419, 0.1566, 0.7541], ["Zr", 0.86, 0.9255, 0.5663], ["O", 0.1318, 0.6761, 0.4813], ["O", 0.3586, 0.8815, 0.9742], ["O", 0.7239, 0.8893, 0.8728], ["O", 0.0876, 0.5946, 0.9693], ["O", 0.5133, 0.7615, 0.5663], ["Zr", 0.2964, 0.9782, 0.6669], ["Zr", 0.4497, 0.2783, 0.7882], ["O", 0.5703, 0.1367, 0.5785], ["O", 0.9084, 0.4044, 0.9683], ["Zr", 0.255, 0.5891, 0.7707], ["O", 0.8511, 0.3211, 0.5102], ["O", 0.6986, 0.605, 0.7838], ["Zr", 0.1235, 0.7374, 0.8539], ["O", 0.0794, 0.9946, 0.7703], ["O", 0.2034, 0.1286, 0.6016], ["O", 0.275, 0.4535, 0.5441], ["Zr", 0.1195, 0.0577, 0.5436], ["O", 0.9218, 0.7441, 0.9482], ["O", 0.0547, 0.3048, 0.7733], ["Zr", 0.0834, 0.7736, 0.6546], ["Zr", 0.6483, 0.4777, 0.829], ["O", 0.5026, 0.9951, 0.5157], ["Zr", 0.9134, 0.9697, 0.7493], ["O", 0.7445, 0.5483, 0.9529], ["O", 0.4104, 0.6918, 0.7696], ["O", 0.4047, 0.2952, 0.9673], ["O", 0.7382, 0.0204, 0.5326], ["O", 0.0929, 0.2506, 0.9342], ["O", 0.9919, 0.5499, 0.5272], ["Zr", 0.3546, 0.4801, 0.8656], ["O", 0.6004, 0.8293, 0.7804], ["O", 0.4714, 0.0668, 0.6738], ["O", 0.2488, 0.2049, 0.5244], ["Zr", 0.3817, 0.8691, 0.5466], ["Zr", 0.1878, 0.2935, 0.7306], ["Si", 0.612, 0.0897, 0.531], ["Zr", 0.7872, 0.2096, 0.8344], ["O", 0.2091, 0.4636, 0.8162], ["O", 0.9942, 0.8007, 0.5913], ["O", 0.578, 0.6944, 0.851], ["O", 0.6445, 0.6317, 0.4797], ["O", 0.6148, 0.1901, 0.4925], ["O", 0.44, 0.9791, 0.8015], ["O", 0.6913, 0.1333, 0.8812], ["Zr", 0.5959, 0.0111, 0.9114], ["O", 0.7429, 0.6119, 0.6999], ["O", 0.468, 0.4656, 0.8034], ["O", 0.2672, 0.7769, 0.6644], ["O", 0.592, 0.3842, 0.6577], ["O", 0.1833, 0.1096, 0.8737], ["O", 0.739, 0.4987, 0.5709], ["Zr", 0.7512, 0.7592, 0.8276], ["O", 0.2831, 0.1909, 0.78], ["O", 0.7191, 0.9828, 0.7135], ["O", 0.7499, 0.943, 0.951], ["O", 0.3679, 0.299, 0.8585], ["Zr", 0.5548, 0.1939, 0.6394], ["O", 0.1021, 0.1104, 0.4766], ["Zr", 0.6486, 0.6469, 0.5505], ["O", 0.9739, 0.2427, 0.8585], ["Zr", 0.6216, 0.6318, 0.9144], ["O", 0.1981, 0.8954, 0.5487], ["O", 0.0454, 0.299, 0.6817], ["O", 0.0344, 0.5621, 0.8733], ["Zr", 0.5317, 0.9866, 0.7388], ["O", 0.1956, 0.4853, 0.7192], ["O", 0.6275, 0.2999, 0.8151], ["Zr", 0.1058, 0.7018, 0.5514], ["Zr", 0.4608, 0.7368, 0.6385], ["O", 0.4887, 0.5389, 0.5266], ["O", 0.2311, 0.0721, 0.9559], ["O", 0.0609, 0.3388, 0.5888], ["Zr", 0.0096, 0.4219, 0.8185], ["O", 0.9567, 0.5453, 0.7765], ["O", 0.4266, 0.096, 0.908], ["O", 0.4603, 0.8821, 0.8888], ["O", 0.2561, 0.8858, 0.8383], ["Si", 0.0536, 0.1599, 0.8923], ["Zr", 0.7172, 0.5098, 0.6441], ["Zr", 0.8878, 0.8937, 0.9088], ["O", 0.7854, 0.9427, 0.6268], ["O", 0.7748, 0.7712, 0.5281], ["Si", 0.3657, 0.5597, 0.5565], ["O", 0.5609, 0.7415, 0.9568], ["Zr", 0.3074, 0.2304, 0.9194], ["Zr", 0.4403, 0.8059, 0.827], ["O", 0.8225, 0.3993, 0.8337], ["O", 0.8451, 0.8082, 0.773], ["O", 0.8874, 0.4518, 0.6308], ["O", 0.6009, 0.1021, 0.9758]]}, "definitions": "The barrier for holes is the channel's valence edge less the insulator's, and that for electrons is the insulator's conduction edge less the channel's. By our own rule, the glass's valence edge passes over one filled level for every 20 anions, which in oxides usually puts it 0.2 to 0.7 eV under the highest, and with nitrogen can put it further. Its conduction edge passes over up to as many empty levels that are spread over fewer than ten atoms.", "run_times": ["r²SCAN and HSE06 on the channel's crystal in our DFT code (8 atoms): 49 s on 16 vCPUs (AMD EPYC).", "melt, quench and vibrations of the glass with PET-MAD, 6 runs (99 atoms): 1,009 to 1,249 s each on 4 vCPUs (Intel Xeon).", "r²SCAN relaxation of the glass in our DFT code, 6 runs (99 atoms): 98 to 351 s each on 16 vCPUs (AMD EPYC, Intel Xeon).", "levels of the glass in our DFT code, once with HSE06 and twice with dielectric-dependent PBE0, 6 runs (99 atoms): 183 to 368 s each on 16 vCPUs (AMD EPYC).", "melt and quench of the insulator on the channel with PET-MAD, 10 runs (220 atoms): 783 to 2,062 s each on 16 vCPUs (AMD EPYC, Intel Xeon).", "r²SCAN relaxation of the stack in our DFT code, 10 runs (220 atoms): 161 to 301 s each on 16 vCPUs (AMD EPYC)."]}